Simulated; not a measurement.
{"formula": "PdTeI2", "space_group": "P-1", "property": "band gap under pressure", "method": {"name": "r²SCAN+rVV10, from cells of slightly less and more volume with the shape and atoms relaxed, at 0 K", "program": "dft", "known_error": "In our tests of r²SCAN on nine mostly stiff crystals without moments, the gap's dE/d ln V was on average 1.0 eV from the measured one and its dE/dP 7 meV per GPa, though a soft crystal's error per GPa can be many times that."}, "notes": ["Its molecules, chains or layers are only weakly bound to one another, so the modulus, and any slope per GPa, is rough.", "The slopes leave out spin–orbit coupling, which can change them."], "caution": "Some of these results are doubtful; see the notes after them.", "structure": {"cell": {"a": 4.151, "b": 7.009, "c": 9.319, "alpha": 68, "beta": 84.76, "gamma": 86.71}, "sites": [["Pd", "2i", 0.2443, 0.2552, 0.4865], ["Te", "2i", 0.309, 0.9912, 0.3498], ["I", "2i", 0.1869, 0.4607, 0.6883], ["I", "2i", 0.2764, 0.7934, 0.9214]], "relaxed_in": "r²SCAN+rVV10", "starting_structure": "a calculated one from the Materials Project"}, "values": {"gap_slope_with_pressure_meV_per_GPa": -442, "gap_slope_with_log_volume_eV": 7.38, "least_direct_gap_slope_with_log_volume_eV": null, "hydrostatic_bulk_modulus_GPa": 16.7}, "ground_state": {"method": "r²SCAN+rVV10", "program": "dft", "energy_above_hull_meV_per_atom": 6, "band_gap_eV": 0.23, "band_gap_with_spin_orbit_eV": 0.17, "magnetic_order": "none"}, "notes_on_the_results": {"notes": ["With 1% less and more volume (steps of 0.01 in ln V), and the shape and atoms relaxed, the pressure changes by +0.18 and −0.16 GPa, which is a bulk modulus of 16.7 GPa. Each 1% of volume changes a by 0.54%, b by 0.20% and c by 0.28%, and the angles too.", "The r²SCAN+rVV10 gap changes by −75 meV when squeezed and by +73 meV when stretched, so dE/d ln V is 7.38 eV and dE/dP is −442.3 meV per GPa.", "The least direct gap changes by −9 meV when squeezed and by +15 meV when stretched. Those make no single slope. The squeezed side alone gives a dE/d ln V of 0.89 eV and the stretched side 1.48, and neither counts as a result.", "The remaining notes are on the crystal's structure and ground state.", "In r²SCAN+rVV10, a gap as narrow as this crystal's is often half the real one, or less."]}, "run_times": {"this_property": ["r²SCAN+rVV10 relaxation in a fixed cell, 11 runs (8 atoms, 160 k-points): from 12 s (3 steps) to 55 s (7 steps) on 16 vCPUs (AMD EPYC), summing to 5.2 min.", "r²SCAN+rVV10 single point with band energies, 3 runs (8 atoms, 96 k-points, bands at 296 k-points): 17 to 22 s each on 16 vCPUs, summing to 57 s.", "Together these used 98 vCPU-minutes."]}}